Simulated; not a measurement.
{"formula": "BaPt2Sn2", "space_group": "P4/nmm", "property": "Mössbauer parameters", "of": {"nucleus": "119Sn"}, "method": {"name": "r²SCAN", "program": "dft", "known_error": "In our tests its isomer shifts missed 27 measured ones by 0.12 mm/s on average, and its splittings were typically a quarter off, and too large for tin(II)."}, "notes": ["The parameters are for atoms at rest. Velocities are for the γ ray of 23.87 keV. The splitting has the sign of eQVzz, for the excited level's tabulated quadrupole moment Q of −132 mb (Stone, IAEA, INDC(NDS)-0833, 2021). A site's number counts its element's sites in the structure's order.", "The isomer shift is against CaSnO₃ or SnO₂, from the density at the nucleus by a straight line that is fitted to the measured shifts of 27 sites. How well it ranks similar crystals hasn't been tested.", "Spin–orbit coupling is left out, which can move the gradients at and beside Pt and Sn. In our tests it moved some heavy elements' by next to nothing, and Bi's in Bi₂Se₃ by over half."], "caution": "The crystal's structure or ground state is in some doubt; see the notes after the results.", "structure": {"origin_choice": 2, "cell": {"a": 4.769, "c": 10.679}, "sites": [["Ba", "2c", 0.25, 0.25, 0.2464], ["Pt", "2a", 0.75, 0.25, 0], ["Pt", "2c", 0.25, 0.25, 0.6245], ["Sn", "2b", 0.75, 0.25, 0.5], ["Sn", "2c", 0.25, 0.25, 0.8801]], "relaxed_in": "r²SCAN", "starting_structure": "a calculated one from the Open Quantum Materials Database"}, "values": {"sites": {"Sn1": {"isomer_shift_mm_per_s": 1.83, "quadrupole_splitting_mm_per_s": 0.87, "Vzz_1e21_V_per_m2": -10.5, "asymmetry": 0, "Vzz_axis": "along c"}, "Sn2": {"isomer_shift_mm_per_s": 1.79, "quadrupole_splitting_mm_per_s": 0.24, "Vzz_1e21_V_per_m2": -2.87, "asymmetry": 0, "Vzz_axis": "along c (towards a neighbouring Pt)"}}, "mean_isomer_shift_mm_per_s": 1.81}, "ground_state": {"method": "r²SCAN", "program": "dft", "energy_above_hull_meV_per_atom": 11, "magnetic_order": "none"}, "notes_on_the_results": {"notes": ["By Löwdin's projections, Sn1's valence shell holds 1.40 s and 2.65 p electrons, of which the p orbital along the axis of Vzz holds 0.98 electrons, and the two across it 0.83 each on average; Sn2's valence shell holds 1.42 s and 2.70 p electrons, of which the p orbital along the axis of Vzz holds 0.93 electrons, and the two across it 0.89 each on average. These counts move charge from anions to cations, so they compare only between sites with like neighbours, and to about 0.03 electron. In our tests an imbalance of under 0.2 electron followed the gradient poorly. In a few test crystals an s electron was worth about +3.6 mm/s of shift, and a p electron −0.4.", "The remaining notes are on the crystal's structure and ground state.", "The crystal lies 11 meV per atom above another structure of this formula, one from OQMD in space group P2_1/m."]}, "run_times": {"this_property": ["r²SCAN single point with electric field gradients, 2 runs (10 atoms): 10 s (768 k-points) and 24 s (1,620 k-points) on 16 vCPUs (AMD EPYC).", "r²SCAN single point (10 atoms, 384 k-points): 28 s on 4 vCPUs (AMD EPYC).", "Together these used 11 vCPU-minutes."]}}